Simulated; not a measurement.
{"material": "amorphous SiO₂/largely crystalline HfO₂ with an oxide layer of 50% La and 50% Sr", "family": "dipole layers between amorphous silica and largely crystalline hafnia", "design": {"dopant": "La", "codopant": "Sr", "share": 50}, "added_cations_1e14_per_cm2": {"La": 3.63, "Sr": 3.63}, "method": "Learned potentials made this structure. NEP89 quenched the two films, and PET-MAD relaxed them, and then, with every mass set to 25 u, melted the middle of the stack at 5000 K, held it at 3200 K for 4.5 ps, cooled it to 1400 K in 9 ps and then to 100 K, and relaxed it. r²SCAN at 500 eV (PAW, Γ point, dipole correction) then relaxed it for up to 12 steps, towards 0.12 eV/Å. Atoms tagged 0 stayed where the potentials put them, and those tagged 2 moved as one body. The undoped stacks' and crystalline oxides' values were calculated beforehand in the DFT code, with the same PAW files. A threshold shift is the vacuum step of a blank, which is the same stack with a layer of HfO₂, less this stack's.", "check_against_measurements": "This method missed its check: for six elements, differences between mean shifts were 0.32 V off, where 0.25 was allowed and predicting no change gives 0.44. That supports a large change's direction, and not its size. The other quantities are unchecked. Measured with Sr alone, in other stacks: the most negative of five caps of unknown dose (Kirsch et al., Applied Physics Letters, 2008), whose shifts were 0.25 to 0.6 V in size (Sivasubramani et al., VLSI Symposium 2007).", "limits": "There is no silicon channel, gate metal or fixed charge, and the layer was put at the interface by hand. The potentials have no explicit long-range electrostatics. PET-MAD's energies favour large dipoles more than r²SCAN's do, so it probably exaggerates differences between layers. The slab's free faces can set its gap. The melt's height is fixed by an assumed volume for each oxide, which the added thickness mostly repeats.", "note": "This is one small glass. Its step scatters from glass to glass by 0.6 to 1.2 V, depending on the layer, so only the mean of many is a prediction. A state's shares are as the DFT code divides it among the atoms, and another division would give other shares.", "zero_of_the_shifts": "The blank only adds HfO₂ to HfO₂, which should shift nothing, yet its vacuum step lies 0.26 ± 0.05 V from that of the stack with no layer, for an unknown cause. So the zero of these shifts is unsure by about that much, and those from the blank were mostly more negative than the measured ones.", "threshold_shift_of_all_cells_V": {"mean": -0.976, "standard_error": 0.083, "cells": 127, "mean_from_the_stack_with_no_layer": -0.716}, "r2SCAN": {"vacuum_step_hafnia_less_silica_eV": 0.09, "slab_gap_eV": 4.071, "highest_filled_state_shares": {"Si": 0.01, "O": 0.89, "Hf": 0.0, "La": 0.09, "Sr": 0.01}, "lowest_empty_state_shares": {"Si": 0.27, "O": 0.69, "Hf": 0.0, "La": 0.01, "Sr": 0.03}, "threshold_shift_V": -2.232, "largest_force_left_eV_per_angstrom": 0.908, "dopants": {"La": {"effective_coordination_number": 4.66, "oxygen_bond_angstrom": 2.385, "share_of_its_oxygens_on_Si": 0.71, "share_of_its_oxygens_on_Hf": 0.24}, "Sr": {"effective_coordination_number": 5.74, "oxygen_bond_angstrom": 2.551, "share_of_its_oxygens_on_Si": 0.74, "share_of_its_oxygens_on_Hf": 0.26}}, "Si_O_Si_bridges": 40, "oxygens_on_one_Si": 16, "O_O_bonds": 0}, "structure_from_the_learned_potentials": {"cell_angstrom": [10.5, 10.5, 29.0], "elements": "Si Si O O O Si O Si Si O O Si O O Si O O O O O O Si O O Si Si Si Si O O O Si O O O O Si O Si O O O O O Si O O O Si O O Si O Si O O Si O O O Si O Si O O O O O Si O Si O Hf O Hf O O O O O O O O O Hf Hf Hf Hf O O O O O O O Hf Hf Hf O O O O O Hf Hf O O O O Hf O Hf O O O Hf O Hf Hf O Hf O O Hf O O O O Hf Hf Hf O Hf O O O O O Hf O Hf O O O O La Sr Sr Sr O La O La La O O O O Sr O O O", "tags": "110100111011100001001011010000100110001000000011011111000101111100111011111111111121212121222112112221222221222212122122121212212121112121111222111111111111111111", "positions_angstrom": [[10.355, 8.874, 11.927], [6.64, 8.125, 9.209], [6.332, 1.3, 5.097], [4.86, 3.827, 12.789], [5.314, 8.679, 8.304], [4.929, 1.329, 5.95], [7.054, 4.412, 14.052], [8.387, 3.784, 10.449], [3.376, 6.918, 16.6], [9.841, 3.925, 6.824], [7.202, 4.38, 11.398], [9.641, 2.641, 14.524], [2.321, 0.901, 10.846], [1.359, 10.039, 5.343], [8.41, 9.022, 7.291], [3.289, 8.158, 5.524], [5.456, 6.79, 6.32], [8.883, 8.177, 11.779], [3.045, 9.826, 7.536], [9.927, 9.384, 6.862], [3.904, 6.274, 10.274], [8.284, 3.799, 7.285], [8.49, 2.169, 10.713], [4.363, 6.775, 15.327], [10.483, 0.13, 5.988], [8.755, 1.013, 11.794], [7.74, 1.018, 5.871], [6.879, 6.454, 7.014], [4.402, 2.863, 6.03], [0.426, 1.409, 6.858], [9.18, 1.714, 13.194], [3.821, 6.833, 6.303], [3.861, 0.31, 5.26], [5.783, 6.273, 12.832], [3.25, 2.137, 14.112], [8.003, 7.577, 6.686], [0.567, 2.962, 7.25], [3.082, 6.84, 7.781], [0.831, 4.024, 10.149], [7.867, 2.301, 6.858], [8.279, 9.181, 8.883], [9.19, 0.723, 5.117], [6.716, 6.516, 8.634], [3.444, 5.372, 5.676], [4.472, 10.071, 8.31], [1.948, 3.514, 6.676], [8.253, 2.491, 15.449], [4.433, 10.416, 9.849], [2.856, 9.693, 5.906], [5.929, 2.02, 14.379], [9.823, 4.504, 10.642], [3.183, 5.707, 8.985], [6.485, 8.323, 10.802], [6.794, 3.212, 15.145], [8.104, 3.951, 8.877], [0.556, 2.949, 8.868], [3.469, 4.04, 6.626], [0.982, 8.449, 10.902], [7.447, 10.14, 6.653], [0.424, 1.834, 15.057], [6.217, 4.755, 12.648], [10.013, 0.039, 11.365], [4.654, 2.283, 13.336], [0.253, 9.087, 13.464], [3.98, 4.497, 8.131], [5.157, 0.792, 7.484], [1.676, 5.193, 9.388], [4.763, 1.385, 12.004], [3.751, 0.331, 11.266], [7.414, 4.981, 6.59], [7.433, 8.851, 12.079], [7.513, 10.498, 11.957], [7.694, 6.511, 19.794], [0.488, 5.035, 18.286], [7.608, 1.156, 19.719], [2.349, 2.67, 20.22], [9.442, 2.59, 20.271], [2.419, 7.849, 20.185], [3.577, 2.298, 18.015], [4.02, 10.102, 18.149], [9.377, 7.876, 20.218], [9.363, 5.306, 20.173], [2.376, 9.57, 23.895], [5.853, 0.096, 19.823], [2.374, 2.886, 22.369], [2.338, 3.999, 18.483], [5.873, 8.135, 22.375], [9.381, 9.072, 18.367], [4.124, 6.731, 21.889], [6.041, 5.327, 20.05], [9.375, 9.566, 23.9], [7.623, 9.253, 22.082], [2.373, 1.51, 23.842], [9.388, 0.094, 19.803], [7.756, 2.561, 18.311], [4.126, 0.22, 23.467], [2.299, 9.019, 18.548], [9.407, 3.865, 18.719], [2.374, 6.76, 23.844], [0.624, 9.253, 22.079], [0.627, 6.732, 21.888], [0.638, 2.559, 18.183], [0.624, 4.003, 22.076], [5.874, 2.887, 22.369], [7.625, 0.219, 23.468], [2.372, 4.318, 23.896], [7.622, 6.733, 21.889], [5.801, 2.599, 20.084], [4.123, 1.482, 21.885], [7.624, 5.47, 23.468], [0.626, 1.481, 21.884], [9.374, 2.886, 22.369], [4.195, 7.371, 18.034], [5.875, 4.314, 23.898], [7.581, 10.366, 17.999], [4.124, 5.47, 23.47], [7.625, 1.482, 21.885], [5.892, 9.089, 18.369], [0.625, 5.469, 23.467], [9.374, 6.757, 23.842], [0.658, 1.22, 19.729], [4.124, 4.004, 22.081], [4.264, 4.732, 18.489], [9.374, 8.136, 22.373], [7.645, 7.831, 18.293], [4.127, 9.256, 22.078], [9.374, 1.506, 23.838], [2.361, 5.37, 19.988], [2.375, 8.136, 22.372], [4.042, 1.207, 19.67], [0.625, 0.22, 23.465], [5.785, 7.863, 20.136], [4.231, 6.308, 19.833], [0.776, 10.308, 18.066], [5.874, 9.564, 23.903], [9.255, 8.961, 16.302], [9.375, 4.316, 23.896], [2.355, 0.082, 20.012], [6.112, 3.912, 18.498], [7.787, 5.101, 18.196], [0.584, 6.452, 19.796], [5.875, 1.504, 23.836], [7.625, 4.004, 22.079], [5.871, 6.755, 23.844], [6.058, 3.825, 16.403], [3.552, 7.34, 12.264], [0.519, 7.494, 15.348], [0.939, 10.275, 9.339], [2.278, 1.098, 16.432], [6.089, 8.917, 16.306], [1.8, 4.264, 13.674], [3.557, 9.631, 12.326], [7.682, 10.289, 15.528], [6.497, 6.884, 15.168], [10.035, 4.158, 14.247], [6.992, 8.622, 13.607], [2.48, 8.311, 16.492], [1.942, 6.394, 13.53], [1.384, 0.724, 13.034], [0.532, 7.77, 18.27], [1.513, 3.517, 11.505], [2.482, 5.572, 16.738]]}, "structure_after_r2SCAN": {"cell_angstrom": [10.5, 10.5, 29.0], "elements": "Si Si O O O Si O Si Si O O Si O O Si O O O O O O Si O O Si Si Si Si O O O Si O O O O Si O Si O O O O O Si O O O Si O O Si O Si O O Si O O O Si O Si O O O O O Si O Si O Hf O Hf O O O O O O O O O Hf Hf Hf Hf O O O O O O O Hf Hf Hf O O O O O Hf Hf O O O O Hf O Hf O O O Hf O Hf Hf O Hf O O Hf O O O O Hf Hf Hf O Hf O O O O O Hf O Hf O O O O La Sr Sr Sr O La O La La O O O O Sr O O O", "tags": "110100111011100001001011010000100110001000000011011111000101111100111011111111111121212121222112112221222221222212122122121212212121112121111222111111111111111111", "positions_angstrom": [[10.414, 9.158, 11.859], [6.649, 8.134, 9.182], [6.332, 1.3, 5.097], [4.932, 3.959, 12.531], [5.314, 8.679, 8.304], [4.929, 1.329, 5.95], [7.045, 4.688, 13.864], [8.403, 3.952, 10.436], [2.841, 6.947, 15.899], [9.841, 3.925, 6.824], [7.242, 4.689, 11.253], [9.744, 2.969, 14.396], [2.424, 1.111, 10.543], [1.359, 10.039, 5.343], [8.41, 9.022, 7.291], [3.289, 8.158, 5.524], [5.456, 6.79, 6.32], [8.969, 8.374, 11.817], [3.045, 9.826, 7.536], [9.927, 9.384, 6.862], [3.952, 6.307, 10.242], [8.284, 3.799, 7.285], [8.404, 2.375, 10.828], [3.952, 6.738, 14.742], [10.483, 0.13, 5.988], [8.745, 1.187, 11.825], [7.74, 1.018, 5.871], [6.879, 6.454, 7.014], [4.402, 2.863, 6.03], [0.426, 1.409, 6.858], [9.232, 1.835, 13.236], [3.821, 6.833, 6.303], [3.861, 0.31, 5.26], [5.675, 6.47, 12.631], [3.446, 2.2, 13.839], [8.003, 7.577, 6.686], [0.567, 2.962, 7.25], [3.082, 6.84, 7.781], [0.841, 4.055, 10.146], [7.867, 2.301, 6.858], [8.279, 9.181, 8.883], [9.19, 0.723, 5.117], [6.716, 6.516, 8.634], [3.444, 5.372, 5.676], [4.472, 10.071, 8.31], [1.948, 3.514, 6.676], [8.323, 2.943, 15.365], [4.45, 10.302, 9.862], [2.856, 9.693, 5.906], [6.212, 2.126, 13.914], [9.851, 4.635, 10.563], [3.208, 5.717, 8.99], [6.553, 8.407, 10.755], [6.799, 3.388, 14.831], [8.104, 3.951, 8.877], [0.556, 2.949, 8.868], [3.469, 4.04, 6.626], [1.012, 8.713, 10.803], [7.447, 10.14, 6.653], [0.674, 2.346, 14.855], [6.19, 5.002, 12.446], [9.983, 0.268, 11.244], [4.803, 2.406, 13.019], [0.361, 9.439, 13.358], [3.98, 4.497, 8.131], [5.157, 0.792, 7.484], [1.706, 5.192, 9.377], [4.894, 1.508, 11.693], [3.761, 0.484, 11.142], [7.414, 4.981, 6.59], [7.468, 8.971, 12.006], [7.542, 10.627, 12.001], [6.959, 6.203, 19.125], [-0.163, 4.71, 17.576], [6.928, 0.908, 19.126], [1.665, 2.356, 19.574], [8.647, 2.312, 19.598], [1.734, 7.53, 19.508], [3.006, 1.996, 17.396], [3.328, 9.848, 17.631], [8.633, 7.556, 19.521], [8.672, 5.004, 19.453], [1.651, 9.273, 23.239], [5.168, -0.17, 19.276], [1.649, 2.589, 21.714], [1.602, 3.567, 17.918], [5.149, 7.838, 21.719], [8.688, 8.783, 17.786], [3.4, 6.435, 21.233], [5.268, 5.04, 19.378], [8.651, 9.269, 23.244], [6.899, 8.957, 21.426], [1.649, 1.213, 23.186], [8.673, -0.223, 19.296], [6.965, 2.244, 17.632], [3.402, -0.076, 22.811], [1.536, 8.804, 17.946], [8.691, 3.558, 17.982], [1.65, 6.463, 23.189], [-0.1, 8.956, 21.423], [-0.098, 6.436, 21.232], [-0.127, 2.254, 17.647], [-0.101, 3.706, 21.421], [5.15, 2.59, 21.714], [6.901, -0.078, 22.812], [1.647, 4.021, 23.24], [6.898, 6.437, 21.233], [5.068, 2.33, 19.466], [3.398, 1.186, 21.23], [6.9, 5.173, 22.812], [-0.098, 1.185, 21.228], [8.65, 2.589, 21.713], [3.618, 7.17, 17.376], [5.151, 4.018, 23.243], [6.967, 10.066, 17.523], [3.399, 5.173, 22.814], [6.901, 1.185, 21.229], [5.2, 8.878, 17.838], [-0.1, 5.172, 22.811], [8.65, 6.46, 23.186], [-0.111, 0.897, 19.108], [3.4, 3.707, 21.426], [3.48, 4.498, 17.729], [8.65, 7.839, 21.718], [6.826, 7.488, 17.557], [3.403, 8.959, 21.422], [8.65, 1.209, 23.182], [1.648, 5.033, 19.341], [1.651, 7.839, 21.716], [3.355, 0.901, 19.089], [-0.099, -0.076, 22.81], [5.087, 7.573, 19.526], [3.472, 6.04, 19.147], [-0.044, 10.002, 17.498], [5.149, 9.267, 23.248], [8.471, 8.658, 15.738], [8.65, 4.02, 23.241], [1.614, -0.205, 19.399], [5.329, 3.639, 17.866], [7.044, 4.816, 17.573], [-0.108, 6.115, 19.104], [5.151, 1.207, 23.181], [6.9, 3.707, 21.424], [5.147, 6.458, 23.189], [5.557, 3.723, 15.795], [3.363, 7.586, 12.108], [-0.057, 7.35, 14.777], [0.95, 10.459, 9.21], [2.558, 0.487, 15.545], [5.32, 9.101, 15.763], [1.944, 4.531, 13.756], [3.41, 9.959, 12.319], [7.113, 10.369, 15.134], [6.198, 7.035, 14.991], [10.024, 4.468, 13.931], [6.869, 8.701, 13.452], [1.971, 8.356, 15.861], [1.626, 6.552, 12.999], [1.366, 1.208, 12.675], [-0.127, 7.47, 17.589], [1.446, 3.494, 11.511], [1.792, 5.715, 15.856]]}, "run_times": ["melt and quench of 2 cells with the learned potential PET-MAD, 64 runs (162 atoms): 2,197 to 5,242 s each on 4 vCPUs (AMD EPYC, Intel Xeon).", "r²SCAN relaxation, 128 runs (162 atoms): 117 to 1,333 s each on 16 vCPUs (AMD EPYC, Intel Xeon).", "HSE06 single point, 4 runs (162 atoms): 443 to 691 s each on 16 vCPUs (AMD EPYC)."]}